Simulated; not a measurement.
{"formula": "Si2(CN2)N2", "space_group": "Aea2", "property": "point defect", "of": {"defect": "O on N's site", "site": ["N", "8b", 0.0286, 0.0856, 0.0551]}, "method": {"name": "DD-RSH-CAM supercell at one k-point, with the atoms relaxed from where r²SCAN left them after a search in PBEsol, and corrected for its size, with r²SCAN's changes of energy in a larger supercell of 168 atoms", "program": "VASP 6.6.1, with our DFT code for the band gap and the permittivities, and pydefect 0.10.1 for the correction", "known_error": "Seventeen donors' levels were 0.19 eV from measured ones on average, but the six deeper than 0.1 eV were 0.4 off and the worst 1.7; those tests had no larger supercell and no relaxation in the hybrid."}, "notes": ["Only the nearest neighbours are listed, so longer bonds may be left out. An element's sites are numbered in the order in which the structure lists them.", "The remaining notes are on the crystal's structure and ground state.", "The gap in r²SCAN is typically 20 to 30% too narrow, by our tests."], "structure": {"cell": {"a": 5.469, "b": 13.925, "c": 4.85}, "sites": [["Si", "8b", 0.0971, 0.2023, 0], ["C", "4a", 0, 0, 0.0489], ["N", "8b", 0.0286, 0.0856, 0.0551], ["N", "8b", 0.1257, 0.2281, 0.6543]], "relaxed_in": "r²SCAN", "starting_structure": "a calculated one from the Materials Project"}, "values": {"host_band_gap_eV": 7.46, "stable_charges": [1, 0, -1], "transition_levels": [{"charges": "+1/0", "above_valence_band_eV": 3.78, "below_conduction_band_eV": 3.68}, {"charges": "0/-1", "above_valence_band_eV": 4.97, "below_conduction_band_eV": 2.49}], "capture_of_a_carrier": {"charge_before": 0, "captures": "hole", "zero_phonon_line_eV": 3.78, "relaxation_energy_eV": 2.73, "mean_phonon_energy_meV": 105, "huang_rhys_factor": 26.0, "classical_barrier_to_nonradiative_capture_eV": 0.1, "emission_peak_if_radiative_eV": null, "emission_width_at_300_K_eV": null}}, "ground_state": {"method": "r²SCAN", "program": "our DFT code", "energy_above_hull_meV_per_atom": 85, "magnetic_order": "none"}, "notes_on_the_results": {"notes": ["Charges from +1 to −1 were calculated, in a supercell of 84 atoms whose images lie 10.9 Å apart. There, at one mean-value k-point, away from Γ, VASP relaxed 30 defect structures with PBEsol, and then, with r²SCAN, the best at each charge that the defect held. A relaxation stops, often at its first step in the second functional, once it is predicted to gain under 4 meV more in the first or 8 meV in the second, and that gain is counted. One that runs out of steps may have up to 50 meV left. The size correction (after Kumagai and Oba) uses a static permittivity of 4.9 to 8.8 by axis. Each of two sites of N had its own search through the charges. The numbers here are for the site N1, on which the defect costs least in r²SCAN, to within 0.05 eV, at a charge of 0.", "VASP then relaxed the perfect cell and three of the defect's structures in DD-RSH-CAM, on the same lattice. The perfect cell's atoms moved by up to 0.06 Å, which gained 0.23 eV, and the defect's structures were given the same moves beforehand. The valence-band top is the perfect cell's highest level, moved by r²SCAN's step from its k-point to the true top. The gap of 7.46 eV is DD-RSH-CAM's by our DFT code on r²SCAN's structure, plus the 0.02 eV by which relaxing widened it at the cell's k-point. DD-RSH-CAM's share of exact exchange falls from 100% at short range to 30% at long range, which is the inverse of the crystal's electronic permittivity, and is half way between at 0.4 Å.", "With r²SCAN, VASP also relaxed the states that are stable or nearly so in a larger supercell, of 168 atoms whose images lie 13.9 Å apart, and corrected them likewise. That changed their energies by +0.03 eV at +1, +0.01 eV at 0 and +0.01 eV at −1. DD-RSH-CAM wasn't run in that cell, and its energies at those charges are given the same changes.", "As the Fermi level rises through the gap, the defect's charge goes from +1 to 0, then −1. (+1/0) lies 3.78 eV above the valence-band top and 3.68 eV below the conduction-band bottom. (0/−1) lies 4.97 eV above the valence-band top and 2.49 eV below the conduction-band bottom.", "Counting from the valence-band top, the study from r²SCAN's energies, in HSE06's gap of 5.8 eV, has (+1/0) at 2.68 eV; (0/−1) at 3.83 eV. That puts (+1/0) 3.09 eV and (0/−1) 1.94 eV below HSE06's conduction-band bottom.", "At a charge of +1, it has 1 C at 1.20 Å and 1 Si at 1.80 Å, where N had 1 C at 1.19 Å and 1 Si at 1.69 Å. At a charge of 0, with one unpaired electron and 59% of the atoms' spin on one C, it has 1 C at 1.31 Å and 1 Si at 1.67 Å, where N had 1 C at 1.19 Å and 1 Si at 1.69 Å. At a charge of −1, it has 1 C at 1.49 Å and 1 Si at 1.59 Å, where N had 1 C at 1.19 Å and 1 Si at 1.69 Å.", "The defect's own relaxation in DD-RSH-CAM gained 0.03 eV at +1, 0.04 eV at 0 and 0.04 eV at −1.", "At a charge of 0 the defect can capture a hole from the valence-band top, which frees 3.78 eV. The atoms then move, by 2.1 amu^½ Å in mass-weighted distance, and give 2.73 eV to phonons, so the emission peaks at 1.05 eV. Of that relaxation, 0.27 eV is the correction for the cell's size, mostly for the ions' polarisation beyond it. The motion and its forces are only those within the cell. By the forces that set off that motion, the phonons' mean energy is 105 meV, and so the Huang–Rhys factor is 26. That makes the band 1.26 eV wide at half its height in the cold, and 1.28 eV at 300 K. The two states' parabolas cross 0.10 eV up, which is the classical barrier to capture without light. Any error in DD-RSH-CAM's gap passes into these energies. Stiff modes rule the phonons' mean energy, so the Huang–Rhys factor is a lower bound. By these energies so much of what the capture frees goes to phonons that it would hardly give light, so its peak and width are only for information. This hybrid's light wasn't checked against measurement.", "The levels on the other site are only for information, and are from r²SCAN's energies in the first supercell, counted from HSE06's valence-band top. On N2 it costs 0.69 eV less in mid-gap, and has (+1/−1) at 3.94 eV; (−1/−3) at 5.40 eV."]}, "run_times": {"this_property": ["Our DFT code, r²SCAN DFPT permittivity and Born charges with their ground state (14 atoms, 75 k-points, 75-point k-mesh for the density and further k-points of its own for the field's response): 8 s on 16 vCPUs (AMD EPYC).", "Our DFT code, RPA@r²SCAN dielectric matrix at one q-point with its ground state (14 atoms, 6 k-points, 770 empty bands, 150 eV screening cutoff): 28 s on 16 vCPUs (AMD EPYC).", "Our DFT code, DD-RSH-CAM single point (14 atoms, 36 k-points): 24 s on 16 vCPUs (AMD EPYC).", "Our DFT code, DD-RSH-CAM's screened stand-in single point with band energies (14 atoms, 36 k-points, bands at 5 k-points): 42 s on 16 vCPUs (AMD EPYC).", "Our DFT code, r²SCAN single point (14 atoms, 75 k-points): 8 s on 4 vCPUs (AMD EPYC).", "Our DFT code, HSE06 single point with band energies (14 atoms, 36 k-points, bands at 5 k-points): 26 s on 16 vCPUs (AMD EPYC).", "Our DFT code, r²SCAN single point with band energies (14 atoms, 144 k-points, bands at 4 k-points): 12 s on 4 vCPUs (AMD EPYC).", "Our DFT code, r²SCAN DFPT Γ-point phonons, permittivity and Born charges with their ground state (14 atoms, 75 k-points, 75-point k-mesh for the density and further k-points of its own for the field's response): 12 s on 16 vCPUs (AMD EPYC).", "pydefect, finite-size charge corrections, 36 runs: 1 to 3 s each on 4 vCPUs, summing to 75 s.", "Its runs, timed or not, include those on the perfect crystal, and the semilocal search for the defect's structures."]}}